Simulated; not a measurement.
{"formula": "Sr2ZrIrO6", "space_group": "I4/m", "property": "magnetic ordering temperature, exchange couplings and magnons", "method": {"name": "r²SCAN linear response, with a classical Monte Carlo", "program": "The DFT code and UppASD 6.0.2"}, "notes": ["These values belong to the calculated collinear order, which may well not be the real one, and another order would have others.", "The spins are turned slightly, with all the electrons free to relax, and the energy is mapped on E = −Σ J e·e over pairs of unit vectors, so a positive J favours parallel spins.", "The Curie–Weiss temperature is much rougher than an ordering temperature, and can have the wrong sign where couplings compete.", "A coupling's neighbours are the number of such pairs that an atom of its first site has, on average.", "The values leave out spin–orbit coupling.", "The remaining notes are on the crystal's structure and ground state.", "Without a U, r²SCAN can turn an insulating oxide or halide with moments into a metal.", "The magnetic orders were compared without spin–orbit coupling, which is strong on Ir, and can change which is lowest.", "r²SCAN can give a metal moments that are too large, or that the real one lacks, and can choose the wrong order."], "caution": "Some of these results are doubtful; see the notes after them.", "structure": {"cell": {"a": 5.663, "c": 8.141}, "sites": [["Sr", "4d", 0, 0.5, 0.25], ["Zr", "2a", 0, 0, 0], ["Ir", "2b", 0, 0, 0.5], ["O", "4e", 0, 0, 0.2538], ["O", "8h", 0.2142, 0.2959, 0]], "relaxed_in": "r²SCAN", "starting_structure": "a calculated one, made by putting other elements into a structure from the Materials Project or the Crystallography Open Database and relaxing it with the learned potential PET-OMat"}, "values": {"curie_temperature_K": 233, "mean_field_temperature_K": 313, "curie_weiss_temperature_K": 313, "model_keeps_the_order": true, "magnon_bandwidth_meV": 258, "spin_wave_stiffness_meV_Å2": 631, "exchange_stiffness_pJ_per_m": 1.9, "mean_spins_with_what_they_induce_μB": {"Ir": 1.0}, "chief_couplings": [{"pair": "Ir–Ir", "distance_Å": 5.66, "neighbours": 4, "J_meV": 10.1}, {"pair": "Ir–Ir", "distance_Å": 5.71, "neighbours": 8, "J_meV": 6.1}, {"pair": "Ir–Ir", "distance_Å": 8.01, "neighbours": 4, "J_meV": 0.6}, {"pair": "Ir–Ir", "distance_Å": 8.14, "neighbours": 2, "J_meV": 1.9}, {"pair": "Ir–Ir", "distance_Å": 9.84, "neighbours": 16, "J_meV": -0.7}, {"pair": "Ir–Ir", "distance_Å": 9.92, "neighbours": 8, "J_meV": -0.6}]}, "ground_state": {"method": "r²SCAN", "program": "dft", "energy_above_hull_meV_per_atom": 0, "magnetic_order": "ferromagnetic"}, "notes_on_the_results": {"notes": ["An oxide or a halide without a gap is often a false metal, whose couplings can be far from the real crystal's.", "In this calculation it is a metal.", "All of one atom's couplings add up to: Ir +81.0 meV. The model fades them out between 12 and 24 Å, and each sum is of the faded ones, though the chief couplings are given whole.", "In the model this order is stable against every small turn, so no spiral, canting or other order lies lower.", "Moments this small change their size as they turn, which the model leaves out, so the temperatures may be wrong by a factor of two or more.", "The magnons are from linear spin-wave theory without anisotropy. Their stiffness is the geometric mean of three principal values that run from 520 to 700 meV Å². The higher magnons would be broadened by the electrons' spin flips. The model holds these small moments at a fixed size, so its magnons may be far off.", "The response is on a k-mesh of 729 points, with a smearing of 0.1 eV.", "A metal's distant couplings converge slowly. In our test on 142 metals of up to 16 atoms, by the force theorem, a k-mesh 1.5 times as fine, with the couplings faded out by 36 Å, changed the mean-field temperature by a median 1%. It changed those stiffnesses and magnon speeds that we would give as values by a median 3%, and one in ten by over 14%, and it reversed the order's stability against small turns in 9 of the metals.", "The remaining notes are on the crystal's structure and ground state.", "The gap with spin–orbit coupling isn't given, since it didn't pass our checks.", "The Ir ions lie on a symmetry axis and, by a rough count from the net moment, may have their d level partly filled. Uniform strains that split it led to no clearly lower state, but no run started from a Jahn–Teller distortion that alternates from ion to ion. So r²SCAN could have missed a gap that needs such a distortion, or an order of the orbitals or charges."]}, "run_times": {"this_property": ["r²SCAN single point (10 atoms, 5×5×5 k-mesh, spin-polarised, light settings): 10 s on 4 vCPUs (AMD EPYC).", "r²SCAN single point with exchange couplings (10 atoms, 9×9×9 k-mesh, spin-polarised): 10 min on 4 vCPUs (Intel Xeon).", "UppASD, classical Heisenberg Monte Carlo temperature scan with the model's ground state and spin waves (1 spin and 214 couplings per cell, supercells of some thousands of spins): 3.3 min on 2 vCPUs (Intel Xeon).", "Together these used 48 vCPU-minutes."]}}